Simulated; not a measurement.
{"formula": "ZrTa14Nb", "space_group": "Cmmm", "property": "orbital make-up of the electronic states", "method": {"name": "r²SCAN, with Löwdin's projections of the states", "program": "our DFT code", "known_error": "In our tests on 61 crystals, our DFT code and VASP agreed within 0.05 eV on a centre and 1 point on a share nine times in ten, but another choice of orbitals often changes a share by 10 to 60% of itself, and typically moves a centre by 0.1 eV, or by 0.3 for an early metal's d and 0.7 for a metal's p."}, "notes": ["Our DFT code projects the states on free atoms' orbitals, made orthogonal by Löwdin's method, and our own script averages over energy, so counts and shares are approximate.", "A shell's centre is the mean energy of the middle 80% of its filled states, over all its element's atoms, and its marks are the means around their 10% and 90% points. Its count includes its share of the bonds, so a formally empty shell has one too.", "Energies are from the Fermi level, and states are counted down to −17 eV. A shell may have gaps between its marks, so its centre is a mean and needn't be a level. Weight in a distant band can pull a mark far out, and the centre too.", "Densities of states are of both spins, and are converged to about 5%, except beside narrow peaks and in dips. Those at the Fermi level are averaged over about 0.1 eV, so beside a steep edge they take in its tail.", "The rest of the states lies in shells that aren't named, such as most elements' outer s, or in no orbital, as between the atoms. Most metals' empty p shells aren't projected on, so their neighbours' counts and shares take in part of that weight.", "These states are calculated without spin–orbit coupling, which would split Ta 5d."], "structure": {"cell": {"a": 6.631, "b": 9.396, "c": 9.388}, "sites": [["Zr", "2a", 0, 0, 0], ["Ta", "2c", 0.5, 0, 0.5], ["Ta", "2d", 0, 0, 0.5], ["Ta", "4e", 0.25, 0.25, 0], ["Ta", "4f", 0.25, 0.25, 0.5], ["Ta", "8n", 0, 0.2475, 0.2518], ["Ta", "8o", 0.2559, 0, 0.2548], ["Nb", "2b", 0.5, 0, 0]], "relaxed_in": "r²SCAN", "starting_structure": "a calculated one from the Alexandria database"}, "values": {"filled_shells": {"Zr 4d": {"electrons_per_atom": 3.2, "centre_eV": -1.68, "lower_mark_eV": -3.7, "upper_mark_eV": -0.3}, "Ta 5d": {"electrons_per_atom": 4.0, "centre_eV": -1.68, "lower_mark_eV": -3.7, "upper_mark_eV": -0.3}, "Nb 4d": {"electrons_per_atom": 4.4, "centre_eV": -1.63, "lower_mark_eV": -3.6, "upper_mark_eV": -0.3}}, "states_at_the_fermi_level_per_eV_per_atom": 1.35, "mean_states_per_eV_per_atom_in_ranges_from_the_fermi_level": {"−1.5 to 0 eV": 1.56, "−0.3 to 0 eV": 1.59, "0 to 0.3 eV": 1.11, "0 to 1.5 eV": 0.64}, "shares_at_the_fermi_level_percent": {"Ta 5d": 74, "Zr 4d": 6, "Nb 4d": 5, "the rest": 16}, "states_at_the_fermi_level_per_eV_per_atom_of_its_element": {"Zr 4d": 1.25, "Ta 5d": 1.14, "Nb 4d": 1.04}}, "ground_state": {"method": "r²SCAN", "program": "our DFT code", "energy_above_hull_meV_per_atom": 48, "magnetic_order": "none"}, "notes_on_the_results": {"notes": ["Within 1.5 eV of the Fermi level the density of states, per eV and atom and averaged over about 0.1 eV, is highest (2.02) at −1.45 eV. It stays above half of that from −1.68 to +0.23 eV, which reaches beyond those 1.5 eV. Within 1.5 eV of the Fermi level it is lowest (0.27) at the upper end of that range."]}, "run_times": {"this_property": ["Our DFT code, r²SCAN single point with density of states (16 atoms, 196 k-points, 1,008-point k-mesh for the density of states): 27 s on 16 vCPUs (AMD EPYC)."]}}